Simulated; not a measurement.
{"formula": "ScSbSe", "space_group": "P4/nmm", "property": "dilute substitutional solute", "of": {"solute": "Cu"}, "method": {"name": "r²SCAN supercell, relaxed in a fixed cell and corrected for its strain", "program": "dft", "known_error": "In pure non-magnetic metals, plain r²SCAN missed 22 measured heats of solution by 0.13 eV on average and up to 0.5, 32 changes of volume by 0.6 Å³ and up to 3.8, with transition metals' the worst, and 18 bindings with a vacancy by 0.07 eV and up to 0.2, and all three heats at saturation were 0.3 to 0.7 eV too high; no compound was checked."}, "notes": ["One atom of Cu took the place of one of Sc or Sb or Se in a supercell of 48 atoms that repeats every 10.9 Å, and the atoms were relaxed in the fixed cell. Each of three unlike sites was calculated.", "The values leave out spin–orbit coupling."], "caution": "Some of these results are doubtful; see the notes after them.", "values": {"replaces": "Sc", "heat_of_solution_from_its_element_eV": 0.52, "chemical_potential_of_the_replaced_atom_for_that_heat_from_its_element_eV": -2.24, "heat_of_solution_at_saturation_eV": 0.52, "change_of_volume_Å3_per_solute_atom": 6.1}, "structure": {"origin_choice": 2, "cell": {"a": 3.855, "c": 9.831}, "sites": [["Sc", "2c", 0.25, 0.25, 0.1325], ["Sb", "2c", 0.25, 0.25, 0.4415], ["Se", "2c", 0.25, 0.25, 0.8557]], "relaxed_in": "r²SCAN", "starting_structure": "a calculated one from the Alexandria database"}, "ground_state": {"method": "r²SCAN", "program": "dft", "energy_above_hull_meV_per_atom": 103, "magnetic_order": "none"}, "notes_on_the_results": {"notes": ["Its heat of solution on Sc is 0.52 eV, counted from fcc Cu (space group Fm-3m). By these energies the host lies above a mixture of other phases, and so can't grow in equilibrium. The conditions that those would set stand in for its growth, with a chemical potential, counted from the element at 0 K, of −2.24 eV for Sc. The heat would be 1.00 eV on Sb and 2.47 eV on Se. None of the compounds of Cu that were calculated would form first in that growth, so the heat at saturation is the same. The higher the heat at saturation, the less dissolves. The host lies 103 meV per atom above its competing phases of other formulas, and is taken as level with them for the chemical potentials, which is a convention: setting them by the host and some of those phases could move a heat by many times that much.", "With the Cu on Sc, relaxing moves the nearest atoms: 5 Se by 0.02 Å outwards on average; 1 Sb by 0.17 Å outwards. The Cu ends 1.61 Å off the site, and as nearest neighbours has 2 Se at 2.36 Å and 1 Sb at 2.46 Å. By the cell's stress and the host's bulk modulus, each atom of Cu would swell the crystal by 6.1 Å³, or 25% of a mean atom's volume. The Cu has next to no moment.", "On Sb the Cu would change the volume by −7.6 Å³, ends 0.70 Å off the site, and has 4 Sb at 2.62 Å. On Se it would change the volume by −2.7 Å³, and has 5 Sc at 2.54 to 2.72 Å.", "No site between the atoms was calculated. Each cell was relaxed again after the Cu had been pushed 0.3 Å off its place, so that no symmetry could hold it. That lowered the cell's energy by 0.21 eV for the lone Cu on Sc, and the results above are for that form. A lower form may still have been missed. Zero-point motion and the entropy of vibrations are left out."]}, "run_times": {"this_property": ["Choice of a supercell: 2 s on 16 vCPUs (AMD EPYC).", "r²SCAN single point, 3 runs (6 atoms, 1,176 k-points): 16 s each on 4 vCPUs (Intel Xeon), summing to 48 s.", "r²SCAN single point, 8 runs (48 atoms): from 18 s (16 k-points, spin-polarised) to 5.8 min (147 k-points) on 16 vCPUs, summing to 12 min.", "r²SCAN relaxation in a fixed cell, 10 runs (48 atoms, 16 k-points): from 12 s (4 steps) to 3.1 min (8 steps) on 16 vCPUs, summing to 9.2 min.", "Together these used 5.7 vCPU-hours.", "Its runs, timed or not, include those on the perfect crystal, but not any shared ones behind its elements' energies and its competing phases."]}}